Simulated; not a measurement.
{"formula": "ZnGa3ON3", "space_group": "P1", "property": "band gap", "method": {"name": "HSE06, without phonons or spin–orbit coupling, but for the values that name the coupling", "program": "dft", "known_error": "In our tests on 150 semiconductors to which it gave 1 to 4 eV, HSE06 missed the measured gap by 0.3 eV on average, and was up to about 1 eV too narrow in ionic ones."}, "values": {"band_gap_eV": 1.52, "gap_type": "direct", "valence_top_at": "Γ", "conduction_bottom_at": "Γ", "least_direct_gap_eV": 1.52, "band_gap_with_spin_orbit_eV": 1.52}, "structure": {"cell": {"a": 6.407, "b": 6.407, "c": 10.395, "alpha": 89.85, "beta": 89.96, "gamma": 60.01}, "sites": [["Zn", "1a", 0, 0, 0], ["Zn", "1a", 0.1612, 0.1765, 0.7457], ["Zn", "1a", 0.4941, 0.011, 0.9996], ["Zn", "1a", 0.6654, 0.6676, 0.2415], ["Ga", "1a", 0.0084, 0.4957, 0.9902], ["Ga", "1a", 0.1658, 0.1701, 0.2351], ["Ga", "1a", 0.1679, 0.6593, 0.7366], ["Ga", "1a", 0.1688, 0.664, 0.2368], ["Ga", "1a", 0.4964, 0.4934, 0.9916], ["Ga", "1a", 0.4988, 0.5008, 0.4819], ["Ga", "1a", 0.5087, 0.9958, 0.4805], ["Ga", "1a", 0.6632, 0.171, 0.235], ["Ga", "1a", 0.6634, 0.1731, 0.7357], ["Ga", "1a", 0.6726, 0.6586, 0.7364], ["Ga", "1a", 0.9952, 0.5099, 0.4811], ["Ga", "1a", 0.9954, 0.995, 0.4827], ["O", "1a", 0.1663, 0.1653, 0.5441], ["O", "1a", 0.5125, 0.9933, 0.788], ["O", "1a", 0.6707, 0.6562, 0.038], ["O", "1a", 0.9936, 0.9939, 0.786], ["N", "1a", 0.0072, 0.4969, 0.3005], ["N", "1a", 0.1594, 0.1763, 0.0499], ["N", "1a", 0.1672, 0.6665, 0.5505], ["N", "1a", 0.1703, 0.6598, 0.0501], ["N", "1a", 0.4945, 0.0098, 0.2996], ["N", "1a", 0.4957, 0.4973, 0.3], ["N", "1a", 0.4989, 0.5015, 0.7996], ["N", "1a", 0.6647, 0.1745, 0.0502], ["N", "1a", 0.666, 0.1676, 0.5506], ["N", "1a", 0.6657, 0.6665, 0.5498], ["N", "1a", 0.9934, 0.5125, 0.8013], ["N", "1a", 0.9998, 0.0005, 0.2998]], "relaxed_in": "r²SCAN", "starting_structure": "a calculated one from the Open Quantum Materials Database"}, "ground_state": {"method": "r²SCAN", "program": "dft", "energy_above_hull_meV_per_atom": 58, "band_gap_eV": 0.57, "magnetic_order": "none"}, "notes_on_the_results": {"notes": ["Spin–orbit coupling doesn't change the gap in r²SCAN on this structure, and so is taken not to change HSE06's."]}, "run_times": {"this_property": ["HSE06 single point with band energies (32 atoms, 60 k-points, bands at 2 k-points): 2.1 min on 32 vCPUs (AMD EPYC).", "r²SCAN+SOC single point with band energies (32 atoms, 60 k-points, with a search for the band edges over many further k-points): 3.7 min on 16 vCPUs (AMD EPYC).", "Together these used 2.1 vCPU-hours.", "Of these, the runs added for a study of the band edges with spin–orbit coupling (methods run: r²SCAN+SOC) used 59 vCPU-minutes.", "A calculation may also rest on runs that weren't added for it."]}}